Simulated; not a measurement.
{"material": "monolayer ZrSe₃ on Re(10-10)", "family": "contacts to monolayer semiconductors", "design": {"channel": "ZrSe3", "contact": "Re", "face": "(10-10)"}, "system": "monolayer ZrSe₃ on Re(10-10)", "channel": "ZrSe₃", "contact": "Re", "contact_structure": "hcp", "contact_face": "(10-10)", "method": "One unstrained sheet on a slab of the contact, relaxed in r²SCAN+rVV10 by our DFT code, with 0.1 eV of Gaussian smearing, from a structure that the learned potential PET-MAD had chosen and relaxed. The free sheet's HSE06 band edges, with spin–orbit shifts from r²SCAN in VASP, are placed by the electrostatic potential at the sheet's innermost atoms. The values are the cells' weighted mean.", "check_against_measurements": {"summary": "Against published spectra of 18 monolayers on clean conductors (such as those of Bruix et al.), hole barriers were 0.20 eV off (root mean square, and 0.64 at worst), and the change from one channel to another 0.13 eV off, while three monolayer transistors' electron barriers (Xing et al. and Liu et al.) were 0.16 to 0.63 eV under the calculated ones. The change from one contact to another is much less sure: in those spectra it was 0.23 eV off, no better than predicting no change (0.20), and in devices, mostly of thicker flakes that were calculated as one sheet, it was 0.34 eV off against 0.42, a gain that rests on one laboratory's series, with only 5 of 14 large calculated changes measured at half their size or more. One more measured contact gave no result, as its relaxation didn't settle. A later comparison, with one spectrum each of MoSSe, WSSe, PtTe₂, phosphorene, arsenene and PbI₂ (such as that of Sakano et al.), was worse: their hole barriers were 0.38 eV off (0.73 for phosphorene), and a change of channel 0.41 eV, against 0.73 for predicting none. Beyond those, only the dichalcogenides of Mo and W, PtSe₂, InSe and GaSe were compared. The other properties, the metallic compounds and most of the other contacts weren't.", "properties": {"electron barrier": {"bar": "missed, with an error of 0.23 eV in a change of contact in spectra, against 0.20 for predicting no change, though it met the bar in devices and, over all the spectra, for a change of channel", "least_change_taken_as_resolved": "0.45 eV"}, "hole barrier": {"bar": "missed, with an error of 0.23 eV in a change of contact in spectra, against 0.20 for predicting no change, though it met the bar in devices and, over all the spectra, for a change of channel", "least_change_taken_as_resolved": "0.45 eV"}}, "failed": {"a barrier's change between two contacts, against spectra": "an error in a change of 0.23 eV, against a bar of 0.40 and 0.20 for predicting no change, though it beat that against devices"}}, "limits": "This is an ideal, clean and static contact to an undoped sheet, unlike a metal that is evaporated straight onto one. The free sheet's edges are moved rigidly, which leaves out the contact's screening of the gap and the mixing of their states. Barriers read from transistors can be far lower. Only pure Fe, Co and Ni have spin, and no charge density wave is looked for, though a contact's free top layer can relax into one. The sheet can shift one thin slab's work function by up to about 0.3 eV.", "caution": "Some of these results are doubtful; see the notes after them.", "definitions": "The electron barrier is the sheet's conduction edge less the Fermi level, and the hole barrier the Fermi level less its valence edge. The spacing is between the two facing planes of atoms. The work of separation parts the two without letting either relax.", "free_sheet": {"structure": "ZrSe₃ type", "lattice_A": [3.761, 5.448], "ionisation_energy_eV": 5.752, "electron_affinity_eV": 4.528}, "values": {"electron_barrier_eV": 0.085, "hole_barrier_eV": 1.139, "work_function_of_slab_underside_eV": 4.817, "vacuum_level_change_on_adding_sheet_eV": 0.214, "rigid_work_of_separation_J_per_m2": 3.414, "spacing_between_outer_planes_A": 1.842}, "cells": [{"contact_thickness": "8 planes", "contact_strains": [0.0137, -0.01], "area_A2": 122.95, "weight": 0.5, "values": {"electron_barrier_eV": 0.076, "hole_barrier_eV": 1.148, "work_function_of_slab_underside_eV": 4.827, "vacuum_level_change_on_adding_sheet_eV": 0.198, "rigid_work_of_separation_J_per_m2": 3.444, "spacing_between_outer_planes_A": 1.832}, "largest_force_eV_per_A": 0.03, "structure_from_learned_potential": {"cell_A": [[0.0, 5.448, 0.0], [-22.566, 0.0, 0.0], [0.0, 0.0, 30.204]], "symbols": ["Zr", "Zr", "Se", "Se", "Se", "Se", "Se", "Se", "Zr", "Zr", "Se", "Se", "Se", "Se", "Se", "Se", "Zr", "Zr", "Se", "Se", "Se", "Se", "Se", "Se", "Zr", "Zr", "Se", "Se", "Se", "Se", "Se", "Se", "Zr", "Zr", "Se", "Se", "Se", "Se", "Se", "Se", "Zr", "Zr", "Se", "Se", "Se", "Se", "Se", "Se", "Re", "Re", "Re", "Re", "Re", "Re", "Re", "Re", "Re", "Re", "Re", "Re", "Re", "Re", "Re", "Re", "Re", "Re", "Re", "Re", "Re", "Re", "Re", "Re", "Re", "Re", "Re", "Re", "Re", "Re", "Re", "Re", "Re", "Re", "Re", "Re", "Re", "Re", "Re", "Re", "Re", "Re", "Re", "Re", "Re", "Re", "Re", "Re", "Re", "Re", "Re", "Re", "Re", "Re", "Re", "Re", "Re", "Re", "Re", "Re", "Re", "Re", "Re", "Re", "Re", "Re", "Re", "Re", "Re", "Re", "Re", "Re", "Re", "Re", "Re", "Re", "Re", "Re", "Re", "Re"], "positions_A": [[-21.428, -0.034, 21.334], [-19.346, 2.843, 18.554], [-20.842, 1.588, 16.699], [-19.653, 1.16, 23.079], [-21.312, 4.342, 16.443], [-19.645, 4.237, 23.067], [-21.362, 2.722, 20.325], [-19.459, 5.485, 19.456], [-17.68, -0.015, 21.57], [-15.803, 2.727, 18.589], [-17.538, 1.418, 16.908], [-15.815, 1.185, 23.204], [-17.632, 4.115, 16.906], [-15.791, 4.268, 23.195], [-17.629, 2.711, 20.58], [-15.805, 5.452, 19.565], [-13.929, 0.023, 21.564], [-12.263, 2.614, 18.549], [-13.97, 1.334, 16.901], [-11.962, 1.212, 23.071], [-14.07, 4.031, 16.904], [-11.959, 4.29, 23.06], [-13.975, 2.748, 20.576], [-12.148, 5.422, 19.447], [-10.18, 0.041, 21.327], [-8.699, 2.617, 18.157], [-10.273, 1.105, 16.436], [-8.182, 1.218, 22.8], [-10.76, 3.863, 16.691], [-8.202, 4.289, 22.77], [-10.246, 2.737, 20.32], [-8.456, 5.456, 19.15], [-6.441, 0.036, 21.034], [-4.518, 2.73, 18.254], [-5.848, 1.319, 16.409], [-4.499, 1.186, 22.61], [-7.494, 4.162, 16.33], [-4.543, 4.261, 22.599], [-6.554, 2.767, 19.937], [-4.518, 5.456, 19.08], [-2.598, -0.028, 21.037], [-0.34, 2.843, 18.157], [-1.524, 1.288, 16.324], [-0.843, 1.159, 22.788], [-3.166, 4.13, 16.415], [-0.859, 4.23, 22.793], [-2.484, 2.695, 19.942], [-0.582, 5.455, 19.152], [-18.022, 2.75, 14.838], [-13.562, 2.702, 14.837], [-9.112, 2.788, 14.913], [-4.507, 2.727, 14.795], [0.093, 2.668, 14.912], [-17.968, 0.026, 14.81], [-13.615, -0.022, 14.801], [-8.913, 0.036, 14.672], [-4.507, -0.001, 14.729], [-0.098, -0.032, 14.674], [-15.802, 4.082, 13.953], [-11.334, 4.067, 14.028], [-6.719, 4.06, 13.959], [-2.234, 4.068, 13.982], [-20.24, 4.14, 14.018], [-15.787, 1.365, 13.954], [-11.346, 1.31, 14.017], [-6.781, 1.384, 13.982], [-2.3, 1.391, 13.957], [-20.254, 1.386, 14.03], [-18.053, 4.086, 12.438], [-13.54, 4.086, 12.438], [-9.027, 4.086, 12.438], [-4.513, 4.086, 12.438], [0.0, 4.086, 12.438], [-18.053, 1.362, 12.438], [-13.54, 1.362, 12.438], [-9.027, 1.362, 12.438], [-4.513, 1.362, 12.438], [0.0, 1.362, 12.438], [-15.796, 5.448, 11.669], [-11.283, 5.448, 11.669], [-6.77, 5.448, 11.669], [-2.257, 5.448, 11.669], [-20.31, 5.448, 11.669], [-15.796, 2.724, 11.669], [-11.283, 2.724, 11.669], [-6.77, 2.724, 11.669], [-2.257, 2.724, 11.669], [-20.31, 2.724, 11.669], [-18.053, 5.448, 10.024], [-13.54, 5.448, 10.024], [-9.027, 5.448, 10.024], [-4.513, 5.448, 10.024], [0.0, 5.448, 10.024], [-18.053, 2.724, 10.024], [-13.54, 2.724, 10.024], [-9.027, 2.724, 10.024], [-4.513, 2.724, 10.024], [0.0, 2.724, 10.024], [-15.796, 1.362, 9.223], [-11.283, 1.362, 9.223], [-6.77, 1.362, 9.223], [-2.257, 1.362, 9.223], [-20.31, 1.362, 9.223], [-15.796, 4.086, 9.223], [-11.283, 4.086, 9.223], [-6.77, 4.086, 9.223], [-2.257, 4.086, 9.223], [-20.31, 4.086, 9.223], [-18.053, 1.362, 7.636], [-13.54, 1.362, 7.636], [-9.027, 1.362, 7.636], [-4.513, 1.362, 7.636], [0.0, 1.362, 7.636], [-18.053, 4.086, 7.636], [-13.54, 4.086, 7.636], [-9.027, 4.086, 7.636], [-4.513, 4.086, 7.636], [0.0, 4.086, 7.636], [-15.796, 2.724, 7.0], [-11.283, 2.724, 7.0], [-6.77, 2.724, 7.0], [-2.257, 2.724, 7.0], [-20.31, 2.724, 7.0], [-15.796, 5.448, 7.0], [-11.283, 5.448, 7.0], [-6.77, 5.448, 7.0], [-2.257, 5.448, 7.0], [-20.31, 5.448, 7.0]]}, "structure_after_dft": {"cell_A": [[0.0, 5.448, 0.0], [-22.566, 0.0, 0.0], [0.0, 0.0, 30.204]], "symbols": ["Zr", "Zr", "Se", "Se", "Se", "Se", "Se", "Se", "Zr", "Zr", "Se", "Se", "Se", "Se", "Se", "Se", "Zr", "Zr", "Se", "Se", "Se", "Se", "Se", "Se", "Zr", "Zr", "Se", "Se", "Se", "Se", "Se", "Se", "Zr", "Zr", "Se", "Se", "Se", "Se", "Se", "Se", "Zr", "Zr", "Se", "Se", "Se", "Se", "Se", "Se", "Re", "Re", "Re", "Re", "Re", "Re", "Re", "Re", "Re", "Re", "Re", "Re", "Re", "Re", "Re", "Re", "Re", "Re", "Re", "Re", "Re", "Re", "Re", "Re", "Re", "Re", "Re", "Re", "Re", "Re", "Re", "Re", "Re", "Re", "Re", "Re", "Re", "Re", "Re", "Re", "Re", "Re", "Re", "Re", "Re", "Re", "Re", "Re", "Re", "Re", "Re", "Re", "Re", "Re", "Re", "Re", "Re", "Re", "Re", "Re", "Re", "Re", "Re", "Re", "Re", "Re", "Re", "Re", "Re", "Re", "Re", "Re", "Re", "Re", "Re", "Re", "Re", "Re", "Re", "Re"], "positions_A": [[-21.502, -0.029, 21.359], [-19.339, 2.896, 18.547], [-20.738, 1.599, 16.672], [-19.672, 1.164, 23.084], [-21.304, 4.366, 16.412], [-19.671, 4.258, 23.079], [-21.364, 2.728, 20.303], [-19.469, 5.501, 19.475], [-17.702, -0.007, 21.584], [-15.798, 2.732, 18.672], [-17.509, 1.432, 17.026], [-15.804, 1.184, 23.206], [-17.548, 4.139, 16.954], [-15.795, 4.278, 23.208], [-17.658, 2.726, 20.635], [-15.798, 5.454, 19.618], [-13.897, 0.02, 21.586], [-12.26, 2.564, 18.552], [-14.047, 1.318, 16.96], [-11.927, 1.203, 23.082], [-14.085, 4.024, 17.019], [-11.927, 4.296, 23.086], [-13.941, 2.734, 20.638], [-12.128, 5.405, 19.478], [-10.096, 0.038, 21.361], [-8.674, 2.622, 18.154], [-10.289, 1.081, 16.409], [-8.173, 1.378, 22.686], [-10.855, 3.85, 16.674], [-8.187, 4.149, 22.689], [-10.233, 2.729, 20.306], [-8.452, 5.454, 19.123], [-6.479, 0.036, 21.078], [-4.517, 2.726, 18.276], [-5.872, 1.332, 16.41], [-4.494, 1.173, 22.616], [-7.489, 4.178, 16.318], [-4.537, 4.273, 22.611], [-6.557, 2.763, 19.942], [-4.516, 5.451, 19.09], [-2.552, -0.031, 21.078], [-0.36, 2.829, 18.153], [-1.538, 1.269, 16.317], [-0.844, 1.308, 22.686], [-3.155, 4.116, 16.412], [-0.858, 4.081, 22.687], [-2.476, 2.69, 19.942], [-0.579, 5.449, 19.122], [-17.982, 2.722, 14.93], [-13.611, 2.724, 14.929], [-9.123, 2.8, 14.946], [-4.513, 2.724, 14.79], [0.096, 2.649, 14.946], [-17.978, -0.005, 14.69], [-13.617, 0.004, 14.692], [-8.91, 0.035, 14.667], [-4.513, -0.0, 14.738], [-0.115, -0.034, 14.668], [-15.792, 4.093, 13.961], [-11.324, 4.074, 14.017], [-6.729, 4.063, 13.957], [-2.252, 4.072, 13.983], [-20.271, 4.13, 14.008], [-15.801, 1.354, 13.962], [-11.323, 1.318, 14.009], [-6.774, 1.377, 13.983], [-2.298, 1.386, 13.956], [-20.269, 1.374, 14.017], [-18.053, 4.086, 12.449], [-13.54, 4.086, 12.449], [-9.027, 4.086, 12.449], [-4.513, 4.086, 12.449], [0.0, 4.086, 12.449], [-18.053, 1.362, 12.449], [-13.54, 1.362, 12.449], [-9.027, 1.362, 12.449], [-4.513, 1.362, 12.449], [0.0, 1.362, 12.449], [-15.796, 5.448, 11.647], [-11.283, 5.448, 11.647], [-6.77, 5.448, 11.647], [-2.257, 5.448, 11.647], [-20.31, 5.448, 11.647], [-15.796, 2.724, 11.647], [-11.283, 2.724, 11.647], [-6.77, 2.724, 11.647], [-2.257, 2.724, 11.647], [-20.31, 2.724, 11.647], [-18.053, 5.448, 10.034], [-13.54, 5.448, 10.034], [-9.027, 5.448, 10.034], [-4.513, 5.448, 10.034], [0.0, 5.448, 10.034], [-18.053, 2.724, 10.034], [-13.54, 2.724, 10.034], [-9.027, 2.724, 10.034], [-4.513, 2.724, 10.034], [0.0, 2.724, 10.034], [-15.796, 1.362, 9.243], [-11.283, 1.362, 9.243], [-6.77, 1.362, 9.243], [-2.257, 1.362, 9.243], [-20.31, 1.362, 9.243], [-15.796, 4.086, 9.243], [-11.283, 4.086, 9.243], [-6.77, 4.086, 9.243], [-2.257, 4.086, 9.243], [-20.31, 4.086, 9.243], [-18.053, 1.362, 7.666], [-13.54, 1.362, 7.666], [-9.027, 1.362, 7.666], [-4.513, 1.362, 7.666], [0.0, 1.362, 7.666], [-18.053, 4.086, 7.666], [-13.54, 4.086, 7.666], [-9.027, 4.086, 7.666], [-4.513, 4.086, 7.666], [0.0, 4.086, 7.666], [-15.796, 2.724, 6.992], [-11.283, 2.724, 6.992], [-6.77, 2.724, 6.992], [-2.257, 2.724, 6.992], [-20.31, 2.724, 6.992], [-15.796, 5.448, 6.992], [-11.283, 5.448, 6.992], [-6.77, 5.448, 6.992], [-2.257, 5.448, 6.992], [-20.31, 5.448, 6.992]]}}, {"contact_thickness": "10 planes", "contact_strains": [0.0137, -0.01], "area_A2": 122.95, "weight": 0.5, "values": {"electron_barrier_eV": 0.093, "hole_barrier_eV": 1.131, "work_function_of_slab_underside_eV": 4.807, "vacuum_level_change_on_adding_sheet_eV": 0.23, "rigid_work_of_separation_J_per_m2": 3.384, "spacing_between_outer_planes_A": 1.851}, "largest_force_eV_per_A": 0.011, "structure_from_learned_potential": {"cell_A": [[0.0, 5.448, 0.0], [-22.566, 0.0, 0.0], [0.0, 0.0, 32.601]], "symbols": ["Zr", "Zr", "Se", "Se", "Se", "Se", "Se", "Se", "Zr", "Zr", "Se", "Se", "Se", "Se", "Se", "Se", "Zr", "Zr", "Se", "Se", "Se", "Se", "Se", "Se", "Zr", "Zr", "Se", "Se", "Se", "Se", "Se", "Se", "Zr", "Zr", "Se", "Se", "Se", "Se", "Se", "Se", "Zr", "Zr", "Se", "Se", "Se", "Se", "Se", "Se", "Re", "Re", "Re", "Re", "Re", "Re", "Re", "Re", "Re", "Re", "Re", "Re", "Re", "Re", "Re", "Re", "Re", "Re", "Re", "Re", "Re", "Re", "Re", "Re", "Re", "Re", "Re", "Re", "Re", "Re", "Re", "Re", "Re", "Re", "Re", "Re", "Re", "Re", "Re", "Re", "Re", "Re", "Re", "Re", "Re", "Re", "Re", "Re", "Re", "Re", "Re", "Re", "Re", "Re", "Re", "Re", "Re", "Re", "Re", "Re", "Re", "Re", "Re", "Re", "Re", "Re", "Re", "Re", "Re", "Re", "Re", "Re", "Re", "Re", "Re", "Re", "Re", "Re", "Re", "Re", "Re", "Re", "Re", "Re", "Re", "Re", "Re", "Re", "Re", "Re", "Re", "Re", "Re", "Re", "Re", "Re", "Re", "Re", "Re", "Re"], "positions_A": [[-40.981, 5.464, 23.965], [-39.317, 8.059, 20.95], [-41.028, 6.783, 19.302], [-39.013, 6.656, 25.469], [-41.127, 9.479, 19.307], [-39.007, 9.733, 25.463], [-41.031, 8.191, 22.975], [-39.201, 10.866, 21.85], [-37.231, 5.484, 23.727], [-35.759, 8.06, 20.551], [-37.352, 6.556, 18.834], [-35.233, 6.664, 25.196], [-37.826, 9.312, 19.088], [-35.251, 9.734, 25.171], [-37.299, 8.182, 22.72], [-35.514, 10.899, 21.545], [-33.497, 5.48, 23.427], [-31.579, 8.171, 20.649], [-32.931, 6.771, 18.809], [-31.554, 6.627, 25.006], [-34.572, 9.613, 18.72], [-31.599, 9.702, 24.989], [-33.612, 8.212, 22.333], [-31.576, 10.9, 21.474], [-29.654, 5.415, 23.429], [-27.398, 8.286, 20.55], [-28.603, 6.741, 18.721], [-27.895, 6.604, 25.176], [-30.248, 9.584, 18.807], [-27.913, 9.674, 25.185], [-29.541, 8.14, 22.334], [-27.639, 10.898, 21.545], [-25.915, 5.409, 23.724], [-23.834, 8.288, 20.946], [-25.339, 7.039, 19.095], [-24.138, 6.603, 25.467], [-25.826, 9.796, 18.832], [-24.132, 9.68, 25.459], [-25.85, 8.166, 22.716], [-23.947, 10.928, 21.845], [-22.166, 5.426, 23.961], [-20.294, 8.174, 20.986], [-22.03, 6.868, 19.299], [-20.303, 6.626, 25.601], [-22.125, 9.564, 19.299], [-20.279, 9.708, 25.59], [-22.119, 8.154, 22.973], [-20.29, 10.898, 21.962], [-18.078, 2.702, 17.233], [-13.626, 2.788, 17.308], [-9.023, 2.728, 17.192], [-4.415, 2.666, 17.306], [0.032, 2.751, 17.235], [-18.133, -0.023, 17.201], [-13.426, 0.038, 17.068], [-9.024, 0.002, 17.125], [-4.62, -0.033, 17.068], [0.09, 0.027, 17.204], [-15.848, 4.068, 16.423], [-11.233, 4.06, 16.35], [-6.749, 4.069, 16.376], [-2.185, 4.144, 16.411], [-20.314, 4.082, 16.345], [-15.862, 1.309, 16.411], [-11.296, 1.386, 16.375], [-6.815, 1.394, 16.351], [-2.197, 1.386, 16.423], [-20.298, 1.366, 16.347], [-18.053, 4.086, 14.833], [-13.54, 4.086, 14.833], [-9.027, 4.086, 14.833], [-4.513, 4.086, 14.833], [0.0, 4.086, 14.833], [-18.053, 1.362, 14.833], [-13.54, 1.362, 14.833], [-9.027, 1.362, 14.833], [-4.513, 1.362, 14.833], [0.0, 1.362, 14.833], [-15.796, 5.448, 14.05], [-11.283, 5.448, 14.05], [-6.77, 5.448, 14.05], [-2.257, 5.448, 14.05], [-20.31, 5.448, 14.05], [-15.796, 2.724, 14.05], [-11.283, 2.724, 14.05], [-6.77, 2.724, 14.05], [-2.257, 2.724, 14.05], [-20.31, 2.724, 14.05], [-18.053, 5.448, 12.429], [-13.54, 5.448, 12.429], [-9.027, 5.448, 12.429], [-4.513, 5.448, 12.429], [0.0, 5.448, 12.429], [-18.053, 2.724, 12.429], [-13.54, 2.724, 12.429], [-9.027, 2.724, 12.429], [-4.513, 2.724, 12.429], [0.0, 2.724, 12.429], [-15.796, 1.362, 11.651], [-11.283, 1.362, 11.651], [-6.77, 1.362, 11.651], [-2.257, 1.362, 11.651], [-20.31, 1.362, 11.651], [-15.796, 4.086, 11.651], [-11.283, 4.086, 11.651], [-6.77, 4.086, 11.651], [-2.257, 4.086, 11.651], [-20.31, 4.086, 11.651], [-18.053, 1.362, 10.031], [-13.54, 1.362, 10.031], [-9.027, 1.362, 10.031], [-4.513, 1.362, 10.031], [0.0, 1.362, 10.031], [-18.053, 4.086, 10.031], [-13.54, 4.086, 10.031], [-9.027, 4.086, 10.031], [-4.513, 4.086, 10.031], [0.0, 4.086, 10.031], [-15.796, 2.724, 9.226], [-11.283, 2.724, 9.226], [-6.77, 2.724, 9.226], [-2.257, 2.724, 9.226], [-20.31, 2.724, 9.226], [-15.796, 5.448, 9.226], [-11.283, 5.448, 9.226], [-6.77, 5.448, 9.226], [-2.257, 5.448, 9.226], [-20.31, 5.448, 9.226], [-18.053, 2.724, 7.637], [-13.54, 2.724, 7.637], [-9.027, 2.724, 7.637], [-4.513, 2.724, 7.637], [0.0, 2.724, 7.637], [-18.053, 5.448, 7.637], [-13.54, 5.448, 7.637], [-9.027, 5.448, 7.637], [-4.513, 5.448, 7.637], [0.0, 5.448, 7.637], [-15.796, 4.086, 7.0], [-11.283, 4.086, 7.0], [-6.77, 4.086, 7.0], [-2.257, 4.086, 7.0], [-20.31, 4.086, 7.0], [-15.796, 1.362, 7.0], [-11.283, 1.362, 7.0], [-6.77, 1.362, 7.0], [-2.257, 1.362, 7.0], [-20.31, 1.362, 7.0]]}, "structure_after_dft": {"cell_A": [[0.0, 5.448, 0.0], [-22.566, 0.0, 0.0], [0.0, 0.0, 32.601]], "symbols": ["Zr", "Zr", "Se", "Se", "Se", "Se", "Se", "Se", "Zr", "Zr", "Se", "Se", "Se", "Se", "Se", "Se", "Zr", "Zr", "Se", "Se", "Se", "Se", "Se", "Se", "Zr", "Zr", "Se", "Se", "Se", "Se", "Se", "Se", "Zr", "Zr", "Se", "Se", "Se", "Se", "Se", "Se", "Zr", "Zr", "Se", "Se", "Se", "Se", "Se", "Se", "Re", "Re", "Re", "Re", "Re", "Re", "Re", "Re", "Re", "Re", "Re", "Re", "Re", "Re", "Re", "Re", "Re", "Re", "Re", "Re", "Re", "Re", "Re", "Re", "Re", "Re", "Re", "Re", "Re", "Re", "Re", "Re", "Re", "Re", "Re", "Re", "Re", "Re", "Re", "Re", "Re", "Re", "Re", "Re", "Re", "Re", "Re", "Re", "Re", "Re", "Re", "Re", "Re", "Re", "Re", "Re", "Re", "Re", "Re", "Re", "Re", "Re", "Re", "Re", "Re", "Re", "Re", "Re", "Re", "Re", "Re", "Re", "Re", "Re", "Re", "Re", "Re", "Re", "Re", "Re", "Re", "Re", "Re", "Re", "Re", "Re", "Re", "Re", "Re", "Re", "Re", "Re", "Re", "Re", "Re", "Re", "Re", "Re", "Re", "Re"], "positions_A": [[-40.975, 5.463, 23.983], [-39.341, 8.009, 20.949], [-41.136, 6.762, 19.358], [-39.003, 6.647, 25.475], [-41.157, 9.465, 19.421], [-39.003, 9.74, 25.481], [-41.018, 8.178, 23.038], [-39.207, 10.849, 21.872], [-37.176, 5.483, 23.752], [-35.757, 8.074, 20.544], [-37.379, 6.534, 18.801], [-35.251, 6.819, 25.084], [-37.904, 9.301, 19.098], [-35.264, 9.6, 25.085], [-37.311, 8.172, 22.702], [-35.527, 10.904, 21.518], [-33.556, 5.486, 23.471], [-31.594, 8.173, 20.675], [-32.949, 6.788, 18.799], [-31.573, 6.626, 25.007], [-34.573, 9.635, 18.704], [-31.616, 9.722, 25.007], [-33.636, 8.212, 22.337], [-31.594, 10.898, 21.481], [-29.634, 5.414, 23.471], [-27.433, 8.273, 20.544], [-28.613, 6.71, 18.703], [-27.926, 6.748, 25.085], [-30.237, 9.557, 18.8], [-27.939, 9.531, 25.086], [-29.554, 8.135, 22.338], [-27.662, 10.892, 21.519], [-26.014, 5.418, 23.753], [-23.849, 8.341, 20.949], [-25.286, 7.044, 19.101], [-24.186, 6.61, 25.481], [-25.808, 9.811, 18.802], [-24.186, 9.703, 25.476], [-25.879, 8.177, 22.703], [-23.982, 10.948, 21.872], [-22.214, 5.438, 23.984], [-20.312, 8.175, 21.072], [-22.032, 6.883, 19.424], [-20.315, 6.628, 25.606], [-22.054, 9.586, 19.357], [-20.308, 9.722, 25.606], [-22.171, 8.171, 23.038], [-20.312, 10.899, 22.018], [-18.147, 2.725, 17.312], [-13.63, 2.795, 17.329], [-9.026, 2.724, 17.168], [-4.424, 2.653, 17.329], [0.094, 2.724, 17.312], [-18.11, 0.003, 17.059], [-13.44, 0.033, 17.051], [-9.026, -0.0, 17.129], [-4.613, -0.033, 17.051], [0.057, -0.002, 17.06], [-15.836, 4.072, 16.404], [-11.244, 4.066, 16.344], [-6.765, 4.073, 16.368], [-2.213, 4.127, 16.394], [-20.305, 4.098, 16.347], [-15.84, 1.322, 16.394], [-11.288, 1.376, 16.368], [-6.809, 1.382, 16.344], [-2.218, 1.376, 16.404], [-20.315, 1.351, 16.347], [-18.053, 4.086, 14.84], [-13.54, 4.086, 14.84], [-9.027, 4.086, 14.84], [-4.513, 4.086, 14.84], [0.0, 4.086, 14.84], [-18.053, 1.362, 14.84], [-13.54, 1.362, 14.84], [-9.027, 1.362, 14.84], [-4.513, 1.362, 14.84], [0.0, 1.362, 14.84], [-15.796, 5.448, 14.032], [-11.283, 5.448, 14.032], [-6.77, 5.448, 14.032], [-2.257, 5.448, 14.032], [-20.31, 5.448, 14.032], [-15.796, 2.724, 14.032], [-11.283, 2.724, 14.032], [-6.77, 2.724, 14.032], [-2.257, 2.724, 14.032], [-20.31, 2.724, 14.032], [-18.053, 5.448, 12.441], [-13.54, 5.448, 12.441], [-9.027, 5.448, 12.441], [-4.513, 5.448, 12.441], [0.0, 5.448, 12.441], [-18.053, 2.724, 12.441], [-13.54, 2.724, 12.441], [-9.027, 2.724, 12.441], [-4.513, 2.724, 12.441], [0.0, 2.724, 12.441], [-15.796, 1.362, 11.642], [-11.283, 1.362, 11.642], [-6.77, 1.362, 11.642], [-2.257, 1.362, 11.642], [-20.31, 1.362, 11.642], [-15.796, 4.086, 11.642], [-11.283, 4.086, 11.642], [-6.77, 4.086, 11.642], [-2.257, 4.086, 11.642], [-20.31, 4.086, 11.642], [-18.053, 1.362, 10.04], [-13.54, 1.362, 10.04], [-9.027, 1.362, 10.04], [-4.513, 1.362, 10.04], [0.0, 1.362, 10.04], [-18.053, 4.086, 10.04], [-13.54, 4.086, 10.04], [-9.027, 4.086, 10.04], [-4.513, 4.086, 10.04], [0.0, 4.086, 10.04], [-15.796, 2.724, 9.249], [-11.283, 2.724, 9.249], [-6.77, 2.724, 9.249], [-2.257, 2.724, 9.249], [-20.31, 2.724, 9.249], [-15.796, 5.448, 9.249], [-11.283, 5.448, 9.249], [-6.77, 5.448, 9.249], [-2.257, 5.448, 9.249], [-20.31, 5.448, 9.249], [-18.053, 2.724, 7.677], [-13.54, 2.724, 7.677], [-9.027, 2.724, 7.677], [-4.513, 2.724, 7.677], [0.0, 2.724, 7.677], [-18.053, 5.448, 7.677], [-13.54, 5.448, 7.677], [-9.027, 5.448, 7.677], [-4.513, 5.448, 7.677], [0.0, 5.448, 7.677], [-15.796, 4.086, 7.0], [-11.283, 4.086, 7.0], [-6.77, 4.086, 7.0], [-2.257, 4.086, 7.0], [-20.31, 4.086, 7.0], [-15.796, 1.362, 7.0], [-11.283, 1.362, 7.0], [-6.77, 1.362, 7.0], [-2.257, 1.362, 7.0], [-20.31, 1.362, 7.0]]}}], "notes_on_the_results": {"notes": ["in the first cell, the atoms of the sheet's lowest plane lie from 1.52 to 2.23 Å over the contact's top plane, and the barriers are means over places that differ by up to 0.08 eV", "in the second cell, the atoms of the sheet's lowest plane lie from 1.52 to 2.24 Å over the contact's top plane, and the barriers are means over places that differ by up to 0.09 eV", "in the slab's own method the sheet's conduction edge lies at −0.18 eV from the Fermi level, so with 0.1 eV of smearing electrons enter that band and hold the Fermi level there; the electron barrier uses HSE06's edge with its spin–orbit shift, which lies at +0.26 eV from that one", "a bond in the sheet has changed by over 10%, so the barriers only say where the free sheet's edges would lie"]}, "run_times": ["starting structure from the learned potential PET-MAD, 2 runs (128 to 148 atoms): 190 to 193 s each on 16 vCPUs (AMD EPYC).", "r²SCAN+rVV10 relaxation in our DFT code, 2 runs (128 to 148 atoms): 3,607 to 3,767 s each on 60 vCPUs (AMD EPYC, Intel Xeon).", "r²SCAN+rVV10 single point in our DFT code, 2 runs (128 to 148 atoms): 244 to 690 s each on 60 vCPUs (AMD EPYC).", "r²SCAN+rVV10 single points on the whole and its two parts in our DFT code, 2 runs (128 to 148 atoms): 446 to 461 s each on 60 vCPUs (AMD EPYC, Intel Xeon)."]}